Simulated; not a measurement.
{"material": "amorphous P₁₀As₈Se₆₆Te₁₆", "family": "selector and phase-change alloys", "design": {"base": "Se", "second": "As", "second_percent": 8, "third": "P", "third_percent": 10, "fourth": "Te", "fourth_percent": 16}, "nominal_atomic_percent": {"As": 8.0, "P": 10.0, "Se": 66.0, "Te": 16.0}, "method": "One cell of this glass, which learned potentials quenched from the melt and DFT then relaxed. One cell's values scatter about the glass's. The melts were cooled under a load, which was chosen to bring six trial glasses near their measured densities. So fast a quench leaves more disorder than a real glass has, and the composition may really crystallise or unmix. VASP then calculated the cells in r²SCAN+rVV10 at one k-point, without spin. A cell counts as relaxed if no force is over 0.15 eV/Å. A learned potential proposes how the ions follow a strain or a field, and directions in which it slides are pinned. That can leave one cell's modulus a fifth too high. The moduli are Voigt's averages, an upper bound. Neighbours are counted within 0.4 Å of the sum of their covalent radii but not across four-membered rings, and their means are over the atoms. The mean bond length averages each kind of bond's median. The formation energy is from the elements' crystals and molecules, whose runs had their own cutoff and k-meshes, with no correction. The electrons' responses are plain r²SCAN's. The spectrum is of independent electrons on a finer mesh, with the empty bands raised by HSE06's shift. Tauc's line is fitted where α is 100,000 to 400,000 per cm. The index is at 1550 nm, from that spectrum alone. The index leaves out the defects' absorption, below the Tauc gap or under 0.25 eV in r²SCAN. A nearly gapless cell's index can be a fifth from the others'.", "check_against_measurements": {"summary": "Against measurements on chalcogenide films and glasses, this method's mean error, and its root-mean-square error in a change, were: density 3% low and 4% (32 cases, and 1 with no value); Young's modulus 14% low and 20% (32 cases); index 7% high and 11% (18 cases); dielectric constant κ 4% high and 24% (8 cases, and 2 with no value); Tauc gap 22% low and 29% (27 cases). Over amorphous materials of all sorts, they were 1% high and 2% for 50 bond lengths, and 1% high and 13% for 53 coordination numbers. Between like materials the Tauc gap did no better than predicting no change. There were too few cases to judge dielectric constant κ. No formation energy or thermal conductivity was compared.", "properties": {"density": {"bar": "met", "least_change_taken_as_resolved": "10%"}, "Young's modulus": {"bar": "missed, with an error in a change of 20%, against a bar of 13% and 44% for predicting no change", "least_change_taken_as_resolved": "22%"}, "refractive index": {"bar": "missed, with an error in a change of 11%, against a bar of 3.5% and 22% for predicting no change", "least_change_taken_as_resolved": "13%"}, "mean bond length": {"bar": "missed, with an error in a change of 2.7% among films, against a bar of 2% and 22% for predicting no change", "least_change_taken_as_resolved": "4%"}, "mean coordination number": {"bar": "missed, with an error in a change of 13% (15% among films), against a bar of 10% and 69% for predicting no change", "least_change_taken_as_resolved": "17%"}}, "failed": {"Tauc gap, between like materials": "an error in a change of 29%, against a bar of 9% and 24% for predicting no change"}}, "atoms_in_the_cell": {"As": 8, "P": 10, "Se": 66, "Te": 16}, "density_g_per_cm3": 4.381, "youngs_modulus_gpa": 15.074, "mean_coordination": 2.24, "mean_bond_length_angstrom": 2.431, "formation_energy_ev_per_atom": 0.055, "bulk_modulus_gpa": 11.379, "shear_modulus_gpa": 5.892, "failures": [], "structure_from_the_learned_potential": {"cubic_cell_side_angstrom": 14.5, "positions_angstrom": {"As": [[12.669, 4.19, 12.129], [12.857, 10.028, 13.154], [6.042, 14.335, 9.885], [10.497, 3.883, 9.444], [9.236, 11.14, 5.022], [10.264, 11.968, 8.069], [6.471, 5.278, 14.181], [1.531, 9.7, 7.307]], "P": [[8.83, 3.417, 2.589], [13.719, 11.659, 10.48], [1.151, 2.298, 6.78], [12.684, 1.838, 7.576], [0.468, 0.559, 5.405], [0.607, 7.871, 0.335], [11.808, 9.077, 4.162], [1.477, 14.083, 9.567], [6.886, 4.623, 8.924], [6.014, 2.578, 4.012]], "Se": [[0.509, 1.325, 10.268], [14.058, 9.374, 3.925], [10.776, 13.897, 9.4], [5.891, 11.861, 5.088], [12.422, 2.241, 2.74], [5.742, 5.562, 5.827], [14.289, 4.674, 10.329], [7.772, 1.115, 8.721], [4.098, 11.946, 3.618], [11.18, 11.204, 3.56], [1.596, 13.262, 5.768], [11.552, 0.034, 2.613], [8.707, 5.88, 7.955], [8.442, 13.836, 0.585], [7.557, 6.582, 2.706], [11.52, 2.399, 11.028], [13.953, 10.969, 0.574], [2.457, 7.773, 6.156], [4.92, 3.99, 12.868], [1.407, 3.279, 3.325], [8.104, 11.515, 9.096], [11.263, 6.757, 10.795], [6.826, 10.816, 13.617], [11.153, 8.506, 6.08], [6.072, 5.862, 10.524], [3.062, 9.852, 3.857], [7.449, 9.673, 7.825], [10.576, 10.361, 13.986], [12.609, 10.168, 9.195], [12.045, 13.034, 11.203], [9.644, 8.347, 13.137], [12.762, 0.198, 5.897], [8.233, 5.399, 12.524], [7.864, 2.935, 10.204], [12.492, 5.556, 9.079], [6.176, 3.278, 6.217], [14.036, 13.206, 14.359], [4.581, 0.868, 3.962], [4.151, 11.89, 11.735], [9.552, 13.273, 6.176], [4.053, 7.156, 1.343], [7.816, 6.361, 5.118], [4.318, 1.475, 9.842], [3.248, 10.277, 13.172], [5.479, 4.179, 2.752], [10.82, 3.716, 3.648], [2.686, 3.137, 5.352], [1.412, 5.784, 14.446], [7.649, 12.072, 3.456], [9.325, 2.654, 0.505], [1.666, 9.329, 11.725], [1.278, 5.977, 7.1], [11.2, 7.75, 2.43], [5.52, 7.541, 14.018], [13.758, 3.523, 6.401], [5.6, 0.142, 1.831], [3.458, 10.533, 8.426], [14.056, 2.635, 13.363], [3.651, 3.139, 0.245], [6.584, 0.277, 12.2], [2.188, 13.223, 11.58], [10.583, 2.667, 7.305], [8.025, 1.523, 3.58], [0.097, 12.588, 8.566], [0.942, 0.973, 3.175], [13.112, 7.69, 13.76]], "Te": [[0.314, 7.228, 2.786], [2.973, 4.73, 8.503], [14.02, 4.196, 0.87], [4.821, 8.483, 9.224], [10.104, 4.985, 14.337], [8.234, 12.88, 12.832], [9.3, 7.988, 9.192], [3.748, 13.571, 0.586], [5.129, 8.337, 3.342], [8.833, 8.769, 2.446], [0.143, 8.408, 9.213], [7.525, 9.128, 11.852], [2.672, 1.191, 13.502], [3.313, 0.062, 7.868], [11.539, 13.9, 0.15], [2.682, 7.113, 10.476]]}}, "structure_relaxed_by_dft": {"cubic_cell_side_angstrom": 14.572, "positions_angstrom": {"As": [[12.829, 4.049, 11.991], [12.893, 9.981, 13.205], [5.753, 0.095, 10.371], [10.369, 3.904, 9.521], [9.295, 10.912, 5.231], [10.086, 12.061, 8.411], [6.637, 4.843, 14.262], [1.655, 9.708, 6.877]], "P": [[8.878, 3.302, 2.708], [14.063, 11.754, 10.352], [1.016, 2.945, 6.514], [12.721, 2.488, 7.418], [0.501, 1.013, 5.398], [0.59, 7.741, 0.203], [11.819, 8.854, 4.099], [1.482, 14.402, 9.407], [6.797, 4.711, 9.139], [6.059, 2.431, 4.252]], "Se": [[0.266, 1.468, 9.968], [14.072, 9.209, 3.795], [11.265, 13.978, 9.254], [5.762, 11.293, 5.393], [12.44, 2.116, 2.555], [5.725, 5.511, 5.918], [14.253, 4.885, 10.153], [7.624, 0.904, 8.999], [3.846, 11.682, 4.141], [11.078, 10.938, 3.526], [1.703, 13.83, 5.829], [11.808, 14.392, 2.75], [8.566, 5.908, 8.066], [8.487, 13.638, 0.794], [7.501, 6.444, 2.739], [11.57, 2.334, 10.881], [14.032, 10.874, 0.561], [2.583, 7.656, 6.063], [4.945, 3.821, 12.812], [1.382, 3.537, 3.044], [7.733, 12.298, 9.131], [11.23, 6.982, 10.857], [6.556, 10.921, 13.392], [11.25, 8.251, 6.035], [6.326, 6.001, 10.854], [2.922, 9.528, 3.643], [7.414, 10.318, 7.861], [10.647, 10.359, 14.118], [12.873, 10.368, 8.973], [12.333, 13.053, 11.129], [9.561, 8.441, 13.244], [12.925, 0.607, 6.037], [8.455, 5.252, 12.696], [7.934, 2.93, 10.243], [12.397, 5.757, 9.044], [6.155, 3.255, 6.432], [14.089, 13.084, 14.341], [4.797, 0.602, 4.426], [3.778, 12.172, 11.775], [9.86, 13.046, 6.248], [4.2, 7.079, 1.118], [7.759, 6.365, 5.175], [4.262, 1.924, 10.042], [2.603, 10.5, 12.95], [5.47, 3.915, 2.885], [10.949, 3.456, 3.714], [2.6, 3.692, 5.115], [1.464, 5.696, 14.359], [7.549, 11.759, 3.771], [9.34, 2.431, 0.659], [1.464, 9.332, 11.214], [1.625, 6.082, 7.659], [11.176, 7.492, 2.395], [5.972, 7.179, 14.148], [13.64, 4.035, 5.948], [5.714, 14.42, 2.234], [3.388, 10.7, 8.3], [14.408, 2.558, 13.003], [3.872, 2.886, 0.248], [6.493, 0.579, 12.647], [2.155, 13.877, 11.507], [10.473, 2.817, 7.304], [8.117, 1.48, 3.85], [0.298, 12.721, 8.423], [1.102, 1.222, 3.158], [13.147, 7.61, 13.755]], "Te": [[0.271, 7.077, 2.654], [3.307, 5.345, 9.387], [14.196, 4.016, 0.539], [5.176, 9.102, 9.13], [10.276, 4.69, 14.499], [8.014, 13.069, 13.036], [9.486, 7.975, 9.237], [4.005, 13.275, 0.865], [5.147, 8.154, 3.273], [8.828, 8.586, 2.451], [14.547, 8.425, 8.519], [7.778, 9.473, 11.679], [2.455, 0.872, 14.524], [3.406, 0.618, 7.92], [11.607, 13.737, 0.318], [3.433, 7.603, 11.092]]}}, "run_times": ["melt and quench on a learned NEP in LAMMPS, and an anneal on PET-MAD-S 1.6, 6 runs (100 atoms): 688 to 1,345 s each on 4 vCPUs (AMD EPYC, Intel Xeon).", "r²SCAN+rVV10 relaxation in VASP, 6 runs (100 atoms): 894 to 1,771 s each on 16 vCPUs (AMD EPYC).", "r²SCAN response to a field in VASP, 4 runs (100 atoms): 1,353 to 6,742 s each on 16 vCPUs (AMD EPYC, Intel Xeon).", "r²SCAN+rVV10 force constants in VASP, 3 runs (100 atoms): 607 to 935 s each on 16 vCPUs (AMD EPYC).", "r²SCAN+rVV10 elastic constants in VASP, 6 runs (100 atoms): 871 to 1,468 s each on 16 vCPUs (AMD EPYC, Intel Xeon).", "HSE06 levels in VASP, 4 runs (100 atoms): 235 to 352 s each on 16 vCPUs (AMD EPYC).", "r²SCAN optical spectrum in VASP, 4 runs (100 atoms): 544 to 699 s each on 16 vCPUs (AMD EPYC, Intel Xeon)."]}